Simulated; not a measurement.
{"title": "On bare α-MoO₃(010), SF₄ hands one F to one Mo atom, while the rest of it bonds to an O atom", "sort": "barrier of a ligand's transfer to an oxide", "process": "A model of a step in thermal atomic layer etching. Materials and reagents are varied systematically, so this pair needn't be a known or workable etch.", "equation": "O* + SF₄ → O–SF₃* + F*", "notation": "A star marks what is bound to the surface. Each gas is the one written molecule, though some would condense or form dimers, as those of Al and Ga do strongly.", "surface": "bare α-MoO₃(010). The reacting atom is one of the top Mo atoms, chosen for its low coordination. It starts with 6 O as neighbours. Only paths that hand the ligand to that atom were searched.", "series": [{"series": "On oxides, SF₄ hands one F to a metal atom, while the rest of it bonds to an O atom", "what_changes": "the surface", "here": "bare α-MoO₃(010)"}, {"series": "On bare α-MoO₃(010), a reagent hands one F to one Mo atom, while the rest of it bonds to an O atom", "what_changes": "the reagent", "here": "SF₄"}, {"series": "On bare α-MoO₃(010), MF₄ hands one F to one Mo atom, while the rest of it bonds to an O atom", "what_changes": "the central atom M", "here": "S"}], "method": {"slab": "The slab was cut from the bulk crystal, with one double layer of octahedra, of which the lower Mo and two in three of their O are held. For this record DFT relaxed all but the 27 held atoms of the slab's 72 (Mo₁₈O₅₄), in a periodic cell of 11.04 by 11.71 Å at 90° (1.29 nm²) that is 22.5 Å high.", "dft": "Plane-wave PAW DFT, with a cutoff of 570 eV (around which the plane waves fade out), the Γ point alone, Gaussian smearing of 0.02 eV and a dipole correction. Each gas is one molecule in a box, at the same cutoff. Structures were converged on r²SCAN+rVV10's own forces, to 0.03 eV/Å unless a doubt says otherwise, by our optimiser, in which a learned potential only chooses the next point. Each energy is then a single point with a search for lower electronic states, magnetic ones included. The values in HSE06-D3(BJ), rev-vdW-DF2, RPBE and ωB97M-V are such single points on r²SCAN+rVV10's structures, and not those methods' own minima or saddles. RPBE has no dispersion term, so can put a state that dispersion binds, as it does a large adsorbed molecule, far too high.", "search": "Paths were searched with the potential PET-MAD (PET-MAD-S 1.6, learned from r²SCAN without spin), with D3(BJ) added. From 32 choices of reacting atoms it relaxed 287 poses with the bonds half made, tried to climb from 41 of them to saddles, and drove the bonds from 20 other starts, and found 27 paths, repeats included. The choices were of these sorts: S goes to a terminal O of the same Mo atom; S goes to a bridging O of the same Mo atom; S goes to a terminal O that isn't bonded to that Mo atom; S goes to a bridging O that isn't bonded to that Mo atom. 2 of the lowest paths were then tried in DFT. The record gives one that runs downhill from the gas if there is one, and otherwise the lowest, preferring those without side reactions. Each saddle has a negative curvature in DFT, and was followed down on both sides. A lower path, or another reaction altogether, may exist. Any barrier between the gas and the path's start wasn't searched for in DFT.", "zero_point_terms": "They are harmonic, from the vibrations of 12 atoms at and around the reacting bonds, with all the others held.", "warnings": "The optimiser's points go through the program's interface for dynamics, which can warn of a trajectory's energy whenever the search jumps to an unrelated structure. A real change of electronic state at a given structure shows against its single point, and is then listed as a doubt."}, "known_errors": ["This sort of step hasn't been checked against measurements on surfaces.", "A search with twice the effort and another seed led DFT to a highest saddle or a product over 0.1 eV lower in 8 of 28 repeated cases (by up to 1.19 eV), and to another sort of outcome in 3. On bare oxides alone, it found a lower one in 4 of 7. A finer k-mesh changed 14 cases' energies by 0.003 eV on average (0.4% of their mean size), and by at most 0.01.", "Molecules and crystals passed our check of the changes between like cases, against measured or tabulated enthalpies, which include the vibrations that these energies lack. r²SCAN+rVV10's mean errors, with their shares of the enthalpies' mean size, were 0.17 eV (5%) for 19 sublimations of halides, 0.10 eV (9%) for 13 gaseous dimers and adducts, 0.31 eV (33%) for 9 gas reactions that each exchange two to four F for Cl (half of it from InF₃ alone) and 0.33 eV (35%) for 4 reactions that form gaseous acetylacetonates. In the first two groups its values mostly lie above the enthalpies. On r²SCAN+rVV10's structures the four shares were 4, 8, 50 and 52% in HSE06-D3(BJ); 11, 10, 39 and 46% in rev-vdW-DF2; 43, 42, 41 and 53% in RPBE; 4, 5, 35 and 24% in ωB97M-V.", "Energies are electronic ones, extrapolated to no smearing, with no zero-point, thermal or entropy terms and no spin–orbit coupling. They hold for this slab and coverage, and the slab's size wasn't varied for this case.", "Products in which the halogen has also taken the site of one of the surface's O weren't sought, so the series leave out the few that turned up. "], "doubts": ["The face's indices are those of the setting Pbnm. The slab is one sheet, which is too thin for a step that removes Mo.", "Some of these results are doubtful; see the notes after them."], "reacting_bonds": {"site_and_mechanism": "S goes to a terminal O of the same Mo atom", "bonds_to_form": ["F74–Mo55", "S73–O64"], "bonds_to_break": ["S73–F74"], "bonds_free_to_break_or_stay": ["O64–Mo55"]}, "outcome": "One saddle was found on the path.", "values": [{"quantity": "barrier", "definition": "The energy of the saddle less that of the path's start.", "eV": {"r²SCAN+rVV10": 0.69, "HSE06-D3(BJ)": 0.96, "rev-vdW-DF2": 0.67, "RPBE": 1.04, "ωB97M-V": 0.97}, "agreement": "The slab's 4 methods with dispersion span 0.30 eV, or 43% of r²SCAN+rVV10's value.", "zero_point_term_to_add_eV": {"r²SCAN+rVV10": 0.0}}, {"quantity": "saddle's energy from the gas", "definition": "The energy of the saddle less that of the reactants apart. It's negative where the saddle lies below the gas's level.", "eV": {"r²SCAN+rVV10": 0.31, "HSE06-D3(BJ)": 0.7, "rev-vdW-DF2": 0.44, "RPBE": 1.36, "ωB97M-V": 0.62}, "agreement": "The slab's 4 methods with dispersion agree on the sign, and span 0.39 eV, or 126% of r²SCAN+rVV10's value. RPBE, without dispersion, has the same sign as r²SCAN+rVV10.", "zero_point_term_to_add_eV": {"r²SCAN+rVV10": 0.02}}, {"quantity": "reverse barrier", "definition": "The energy of the saddle less that of the path's end.", "eV": {"r²SCAN+rVV10": 0.08, "HSE06-D3(BJ)": 0.13, "rev-vdW-DF2": 0.05, "RPBE": 0.11, "ωB97M-V": 0.07}, "agreement": "The slab's 4 methods with dispersion span 0.08 eV.", "zero_point_term_to_add_eV": {"r²SCAN+rVV10": -0.01}}, {"quantity": "largest rise", "definition": "Each method's own largest rise from one state to a later one, between the reactants and the products, among the states that it calculated. In r²SCAN+rVV10 it's from the path's start to the saddle.", "eV": {"r²SCAN+rVV10": 0.69, "HSE06-D3(BJ)": 0.96, "rev-vdW-DF2": 0.67, "RPBE": 1.36, "ωB97M-V": 0.97}, "agreement": "The slab's 4 methods with dispersion span 0.30 eV, or 43% of r²SCAN+rVV10's value.", "zero_point_term_to_add_eV": {"r²SCAN+rVV10": 0.0}}, {"quantity": "adsorption energy", "definition": "The energy of the path's start less that of the reactants apart. It's negative where the gas binds, before it reacts. Only places near the reacting sites were searched.", "eV": {"r²SCAN+rVV10": -0.39, "HSE06-D3(BJ)": -0.26, "rev-vdW-DF2": -0.23, "RPBE": 0.31, "ωB97M-V": -0.35}, "agreement": "The slab's 4 methods with dispersion agree on the sign, and span 0.16 eV, or 41% of r²SCAN+rVV10's value. RPBE, without dispersion, has the opposite sign to r²SCAN+rVV10.", "zero_point_term_to_add_eV": {"r²SCAN+rVV10": 0.02}}, {"quantity": "reaction energy", "definition": "The energy of the path's end less that of the reactants apart. It's negative where the step releases energy. The product is the minimum in which this path ends, and may not be the lowest.", "eV": {"r²SCAN+rVV10": 0.22, "HSE06-D3(BJ)": 0.57, "rev-vdW-DF2": 0.39, "RPBE": 1.24, "ωB97M-V": 0.55}, "agreement": "The slab's 4 methods with dispersion agree on the sign, and span 0.35 eV, or 159% of r²SCAN+rVV10's value. RPBE, without dispersion, has the same sign as r²SCAN+rVV10.", "zero_point_term_to_add_eV": {"r²SCAN+rVV10": 0.03}}, {"quantity": "reaction energy to the lowest product found", "definition": "The same equation's energy, to the lowest product of a separate search over sites and conformers, which a learned potential proposed and DFT relaxed. No path to that product was calculated. This case's series take this value. Its route or site: S goes to a terminal O that isn't bonded to that Mo atom. In it Mo55 is bonded to O64, O46, F75, O37, O48 and O43; O70 is bonded to Mo61 and S73; S73 is bonded to F76, F74, F77 and O70; F75 is bonded to Mo55.", "eV": {"r²SCAN+rVV10": 0.14, "HSE06-D3(BJ)": 0.27, "rev-vdW-DF2": 0.29, "RPBE": 0.98, "ωB97M-V": 0.38}, "agreement": "The slab's 4 methods with dispersion agree on the sign, and span 0.24 eV, or 171% of r²SCAN+rVV10's value. RPBE, without dispersion, has the same sign as r²SCAN+rVV10."}], "rate_constants": {"about": "log₁₀ of rates in s⁻¹ over one saddle at one site, by harmonic transition-state theory. Each takes its method's energies, and r²SCAN+rVV10's quantum vibrations of the atoms that the zero-point terms cover, with those under 50 cm⁻¹ raised to that. The spread is that of the methods with dispersion. It isn't the whole error, since tunnelling, other paths, anharmonic motion and the other atoms' entropy are left out. None is given where a barrier is too low for the theory, or from a molecule that the method binds by under 3kT. They haven't been checked against measurements, and aren't rates of growth or etching.", "tables": [{"of": "From the gas over the saddle. It's for a free site and an ideal gas at 1 Torr, and holds while adsorbed molecules mostly desorb again. None is given where they would mostly fill the site.", "rates": [{"celsius": 150, "log10_per_second": {"r²SCAN+rVV10": -4.0, "HSE06-D3(BJ)": -8.7, "rev-vdW-DF2": -5.6, "RPBE": -16.5, "ωB97M-V": -7.7}, "spread_in_decades": 4.7}, {"celsius": 250, "log10_per_second": {"r²SCAN+rVV10": -3.2, "HSE06-D3(BJ)": -6.9, "rev-vdW-DF2": -4.4, "RPBE": -13.3, "ωB97M-V": -6.1}, "spread_in_decades": 3.7}, {"celsius": 350, "log10_per_second": {"r²SCAN+rVV10": -2.5, "HSE06-D3(BJ)": -5.7, "rev-vdW-DF2": -3.6, "RPBE": -11.0, "ωB97M-V": -5.0}, "spread_in_decades": 3.2}]}, {"of": "From the path's start over the saddle. The molecule can desorb instead, so this doesn't rank gases by how readily they react.", "rates": [{"celsius": 150, "log10_per_second": {"r²SCAN+rVV10": 3.2, "HSE06-D3(BJ)": 0.1, "rev-vdW-DF2": 3.4, "RPBE": null, "ωB97M-V": 0.0}, "spread_in_decades": 3.4}, {"celsius": 250, "log10_per_second": {"r²SCAN+rVV10": 4.8, "HSE06-D3(BJ)": 2.2, "rev-vdW-DF2": 5.0, "RPBE": null, "ωB97M-V": 2.1}, "spread_in_decades": 2.9}, {"celsius": 350, "log10_per_second": {"r²SCAN+rVV10": 5.8, "HSE06-D3(BJ)": 3.7, "rev-vdW-DF2": 6.0, "RPBE": null, "ωB97M-V": 3.6}, "spread_in_decades": 2.4}]}, {"of": "Backwards from the path's end over the saddle.", "rates": [{"celsius": 150, "log10_per_second": {"r²SCAN+rVV10": 11.4, "HSE06-D3(BJ)": 10.9, "rev-vdW-DF2": 11.8, "RPBE": 11.1, "ωB97M-V": 11.6}, "spread_in_decades": 0.9}, {"celsius": 250, "log10_per_second": {"r²SCAN+rVV10": 11.6, "HSE06-D3(BJ)": 11.2, "rev-vdW-DF2": 11.9, "RPBE": 11.3, "ωB97M-V": 11.8}, "spread_in_decades": 0.7}, {"celsius": 350, "log10_per_second": {"r²SCAN+rVV10": 11.7, "HSE06-D3(BJ)": 11.4, "rev-vdW-DF2": 12.0, "RPBE": 11.5, "ωB97M-V": 11.9}, "spread_in_decades": 0.6}]}]}, "notes": ["HSE06-D3(BJ)'s values are less sure, since the program warned of the surface before the step, the path's start, the saddle and the path's end (dispersion reference change).", "D3's coefficients for Mo switch near these structures, by a step of about 0.15 eV for each such atom, so HSE06-D3(BJ)'s values, and any that build on them, are less sure."], "states": {"about": "All of these are r²SCAN+rVV10's, unless a key names another method. An atom's number is its place in the cell, and a bonded neighbour is any atom within about 1.3 times the sum of the covalent radii, which at a saddle can be a mere contact. Energies count from the surface before the step, with any arriving gas far away. An imaginary wavenumber is from DFT's curvature along a direction that the optimiser's model gave, so its size is a lower limit. A slab's gap and edges are those of the whole thin slab at its k-points, surface states and underside included, so they aren't the material's own. Where a molecule has no bound empty level, its LUMO is a state of its box. The dipole is the whole cell's, and is positive where its positive end is on top.", "in_order": [{"state": "the surface before the step", "is": "a minimum", "lengths_Å": {"O64–Mo55": 1.67}, "bonded_neighbours_Å": {"Mo55": "O64 1.67, O46 1.75, O37 1.93, O43 1.94, O48 2.18, O28 2.40", "O64": "Mo55 1.67"}, "bader_charges_e": {"Mo55": 2.8, "O64": -0.71}, "gap_eV": {"r²SCAN+rVV10": 2.68, "HSE06-D3(BJ)": 3.66}, "band_edges_from_the_vacuum_eV": {"r²SCAN+rVV10": {"highest_filled": -9.24, "lowest_empty": -6.57}, "HSE06-D3(BJ)": {"highest_filled": -9.99, "lowest_empty": -6.33}}, "dipole_e_Å": 0.03}, {"state": "the arriving gas", "is": "a molecule of SF₄", "lengths_Å": {"S73–F74": 1.66}, "bonded_neighbours_Å": {"S73": "F76 1.56, F77 1.56, F75 1.66, F74 1.66", "F74": "S73 1.66"}, "bader_charges_e": {"S73": 2.69, "F74": -0.66}, "homo_lumo_gap_eV": {"r²SCAN+rVV10": 5.68, "HSE06-D3(BJ)": 7.03}}, {"state": "the path's start", "is": "a minimum", "energy_eV": -0.39, "lengths_Å": {"F74–Mo55": 3.33, "S73–O64": 3.01, "S73–F74": 1.72, "O64–Mo55": 1.67}, "bonded_neighbours_Å": {"Mo55": "O64 1.67, O46 1.75, O37 1.93, O43 1.94, O48 2.18, O28 2.39", "O64": "Mo55 1.67", "S73": "F77 1.56, F76 1.56, F75 1.65, F74 1.72", "F74": "S73 1.72"}, "bader_charges_e": {"Mo55": 2.81, "O64": -0.73, "S73": 2.69, "F74": -0.67, "sum over the atoms from the gas": -0.01}, "gap_eV": {"r²SCAN+rVV10": 2.44, "HSE06-D3(BJ)": 3.52}, "dipole_e_Å": 0.07}, {"state": "the saddle", "is": "a saddle", "energy_eV": 0.31, "lengths_Å": {"F74–Mo55": 2.1, "S73–O64": 2.14, "S73–F74": 2.22, "O64–Mo55": 1.75}, "angles_deg": {"S73–F74–Mo55": 98, "O64–Mo55–F74": 77, "F74–S73–O64": 67, "Mo55–O64–S73": 113}, "imaginary_wavenumber_per_cm": 58, "bonded_neighbours_Å": {"Mo55": "O46 1.73, O64 1.75, O37 1.93, O43 2.07, O48 2.19, O28 2.42, F74 2.10", "O64": "Mo55 1.75", "S73": "F76 1.54, F75 1.56, F77 1.58", "F74": "Mo55 2.10"}, "bader_charges_e": {"Mo55": 2.84, "O64": -0.83, "S73": 2.69, "F74": -0.67, "sum over the atoms from the gas": 0.01}, "gap_eV": {"r²SCAN+rVV10": 2.65, "HSE06-D3(BJ)": 3.64}, "dipole_e_Å": 0.56}, {"state": "the path's end", "is": "a minimum", "energy_eV": 0.22, "lengths_Å": {"F74–Mo55": 1.96, "S73–O64": 1.88, "S73–F74": 2.54, "O64–Mo55": 1.81}, "bonded_neighbours_Å": {"Mo55": "O46 1.72, O64 1.81, O37 1.93, O43 2.10, O48 2.17, O28 2.43, F74 1.96", "O64": "Mo55 1.81, S73 1.88", "S73": "F75 1.55, F76 1.55, F77 1.62, O64 1.88", "F74": "Mo55 1.96"}, "bader_charges_e": {"Mo55": 2.88, "O64": -0.9, "S73": 2.65, "F74": -0.65, "sum over the atoms from the gas": -0.01}, "gap_eV": {"r²SCAN+rVV10": 2.64, "HSE06-D3(BJ)": 3.63}, "dipole_e_Å": 0.38}]}, "structures": {"about": "Positions in Å of the reacting groups and the atoms that hold them, with the vacuum along +z. The minima and saddles are r²SCAN+rVV10's. The slab is periodic in its plane, so two bonded atoms may be printed a cell apart.", "the path's start": "O28 0.92 0.00 8.19; O37 2.75 0.00 10.07; O43 -0.93 -0.02 10.02; O46 0.89 2.01 10.35; O48 0.92 -1.89 10.29; Mo55 0.91 0.28 10.57; O64 0.84 0.07 12.22; S73 1.94 2.10 14.15; F74 2.76 2.10 12.65; F75 1.34 2.11 15.69; F76 2.88 0.93 14.57; F77 2.81 3.33 14.53", "the saddle": "O28 0.92 0.00 8.22; O37 2.79 -0.10 9.99; O43 -0.93 -0.01 9.95; O46 0.75 1.98 10.19; O48 0.91 -1.84 10.29; Mo55 1.01 0.33 10.61; O64 0.36 -0.03 12.19; S73 1.08 1.28 13.72; F74 2.37 1.27 11.91; F75 -0.04 0.87 14.73; F76 1.98 0.08 14.05; F77 1.86 2.22 14.72", "the path's end": "O28 0.92 0.00 8.23; O37 2.79 -0.08 9.96; O43 -0.93 0.00 9.95; O46 0.77 1.95 10.18; O48 0.92 -1.83 10.30; Mo55 1.03 0.31 10.63; O64 0.20 -0.09 12.20; S73 0.66 0.56 13.89; F74 2.26 1.03 11.97; F75 -0.63 -0.14 14.38; F76 1.65 -0.63 13.99; F77 1.03 0.97 15.42"}, "notes_on_the_results": {"doubts": ["The program warned of the lowest product in HSE06-D3(BJ) (dispersion reference change).", "The highest saddle lies 0.8 eV above the top of the potential's best path. Either the potential is that far off here, or DFT has lost a lower route."]}, "run_times": ["search for a molecule's low forms with the learned potential OrbMol-v2 (5 atoms): 15 s on 8 vCPUs (AMD EPYC).", "search for the step's paths with the learned potential PET-MAD and D3(BJ) (77 atoms): 2,156 s on 16 vCPUs (Intel Xeon).", "r²SCAN+rVV10 relaxation, with the learned potential PET-MAD choosing the steps, 10 runs (72 to 77 atoms): 46 to 506 s each on 16 vCPUs (AMD EPYC, Intel Xeon).", "r²SCAN+rVV10 single point, with a search for lower electronic states, 13 runs (72 to 77 atoms): 62 to 253 s each on 16 vCPUs (AMD EPYC, Intel Xeon).", "r²SCAN+rVV10 relaxation of a molecule in the DFT code, with the learned potential PET-MAD choosing the steps (5 atoms): 18 s on 8 vCPUs (AMD EPYC).", "r²SCAN+rVV10 single point of a molecule in the DFT code, with a search for lower electronic states (5 atoms): 20 s on 8 vCPUs (AMD EPYC).", "r²SCAN+rVV10 search for saddles and their ends in the DFT code, with the learned potential PET-MAD choosing the steps (77 atoms): 3,913 s on 16 vCPUs (AMD EPYC).", "search for the lowest product with the learned potential PET-MAD and D3(BJ) (77 atoms): 491 s on 16 vCPUs (AMD EPYC).", "rev-vdW-DF2 single point, with a search for lower electronic states, 2 runs (72 to 77 atoms): 43 to 140 s each on 16 vCPUs (AMD EPYC, Intel Xeon).", "RPBE single point, with a search for lower electronic states, 2 runs (72 to 77 atoms): 26 to 34 s each on 16 vCPUs (AMD EPYC, Intel Xeon).", "HSE06-D3(BJ) single point, with a search for lower electronic states (77 atoms): 272 s on 16 vCPUs (AMD EPYC).", "ωB97M-V single point, with a search for lower electronic states (77 atoms): 1,330 s on 16 vCPUs (Intel Xeon).", "rev-vdW-DF2 single point of a molecule in the DFT code, with a search for lower electronic states (5 atoms): 12 s on 8 vCPUs (AMD EPYC).", "RPBE single point of a molecule in the DFT code, with a search for lower electronic states (5 atoms): 6 s on 8 vCPUs (AMD EPYC).", "HSE06-D3(BJ) single point of a molecule in the DFT code, with a search for lower electronic states (5 atoms): 25 s on 8 vCPUs (AMD EPYC).", "ωB97M-V single point of a molecule in the DFT code, with a search for lower electronic states (5 atoms): 76 s on 8 vCPUs (AMD EPYC).", "HSE06-D3(BJ) single point, with a search for lower electronic states (72 atoms): 15 s on one H200.", "ωB97M-V single point, with a search for lower electronic states (72 atoms): 29 s on one H100.", "rev-vdW-DF2 single points on 3 structures in the DFT code, with a search for lower electronic states (77 atoms): 117 s on 16 vCPUs (AMD EPYC).", "RPBE single points on 3 structures in the DFT code, with a search for lower electronic states (77 atoms): 81 s on 16 vCPUs (AMD EPYC).", "HSE06-D3(BJ) single points on 3 structures in the DFT code, with a search for lower electronic states (77 atoms): 59 s on one H200.", "ωB97M-V single points on 3 structures in the DFT code, with a search for lower electronic states (77 atoms): 83 s on one H200.", "r²SCAN+rVV10 force constants by finite differences in the DFT code, 4 runs (72 to 77 atoms): 285 to 688 s each on 16 vCPUs (AMD EPYC).", "r²SCAN+rVV10 force constants by finite differences in the DFT code (5 atoms): 120 s on 8 vCPUs (AMD EPYC)."]}